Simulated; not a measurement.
{"formula": "Ba2NiSbO6", "space_group": "Fm-3m", "property": "relaxed structure and formation energy", "method": {"name": "r²SCAN+U (U = 2.4 eV on Ni)", "program": "dft", "known_error": "On oxides and halides with a U in our tests, it missed measured formation enthalpies by 0.03 eV per atom and volumes by 1% on average. Its competing phases and elements may have used any of our builds. Put on one zero, their energies agreed within 0.13 meV per atom in nine of ten, but about one magnetic run in fifty ended in another state."}, "notes": ["A learned potential took the relaxation's first steps, and DFT finished it. No distortion of lower symmetry was looked for, except any that an order of spins or orbitals brings, so the crystal may be unstable against one.", "The values with spin–orbit coupling rest on a further run, with no atom moved and the spins started along c. All the others leave it out.", "The hull is built from a list of measured and predicted phases of these elements, in the same method. Most of those were relaxed by a learned potential and then loosely by DFT, which in a few left the potential's cell as it was.", "The energies of the metals with a U, and of O₂, F₂ and Cl₂, each have a shift that is fitted to measured formation enthalpies.", "The states at the Fermi level are averaged over about 0.1 eV.", "The formation energy is relative to bcc Ba, Ni's fitted energy, rhombohedral Sb and O₂'s fitted energy.", "Our list of phases has no other structure of this formula, so none was compared.", "r²SCAN+U can choose the wrong magnetic order, or give one to a crystal that really has none."], "caution": "Some of these results are doubtful; see the notes after them.", "structure": {"cell": {"a": 8.101}, "sites": [["Ba", "8c", 0.25, 0.25, 0.25], ["Ni", "4a", 0, 0, 0], ["Sb", "4b", 0.5, 0.5, 0.5], ["O", "24e", 0.2539, 0, 0]], "relaxed_in": "r²SCAN+U (U = 2.4 eV on Ni)", "before_relaxation": {"source": "a calculated one from the Open Quantum Materials Database", "space_group": "Fm-3m", "cell": {"a": 8.179}, "sites": [["Ba", "8c", 0.25, 0.25, 0.25], ["Ni", "4a", 0, 0, 0], ["Sb", "4b", 0.5, 0.5, 0.5], ["O", "24e", 0.2554, 0, 0]]}}, "values": {"formation_energy_eV_per_atom": -2.162, "energy_above_hull_meV_per_atom": 66, "band_gap_eV": 0.0, "states_at_fermi_level_per_eV_per_atom": 0.52, "unenhanced_sommerfeld_coefficient_mJ_per_K2_per_mol_of_atoms": 1.23, "density_g_per_cm3": 6.89, "volume_Å3_per_atom": 13.29, "magnetic_order": "ferromagnetic", "kind_of_order_is_decided_in_this_method": true, "net_moment_μB_per_formula_unit": 1.0, "formation_energy_with_spin_orbit_eV_per_atom": -2.159, "band_gap_with_spin_orbit_eV": 0.0, "states_at_fermi_level_with_spin_orbit_per_eV_per_atom": 0.52, "dimensions_of_bonding": 3, "is_polar": false, "nearest_neighbours_Å": {"Sb–O": 1.99, "Ni–O": 2.06, "Ba–O": 2.86}, "neighbours": {"Ba": "12 O at 2.86 Å [BaO₁₂ cuboctahedron]", "Ni": "6 O at 2.06 Å [NiO₆ octahedron]", "Sb": "6 O at 1.99 Å [SbO₆ octahedron]", "O": "1 Sb at 1.99 Å, 1 Ni at 2.06 Å (Sb–O–Ni 180°) and 4 Ba at 2.86 Å"}, "shortest_distances_of_other_pairs_Å": {"Ba–Ni": 3.51, "Ba–Sb": 3.51}, "lowest_mixture_of_other_formulas": [{"formula": "Ba3NiSb2O9", "space_group": "P6_3/mmc", "share_of_atoms": 0.75, "formation_energy_eV_per_atom": -2.346, "structure_is_from": "the Materials Project"}, {"formula": "BaNiO3", "space_group": "P6_3/mmc", "share_of_atoms": 0.25, "formation_energy_eV_per_atom": -1.875, "structure_is_from": "the Materials Project"}], "energy_above_that_mixture_meV_per_atom": 66}, "notes_on_the_results": {"notes": ["Through its 12 O, Ba shares faces with 6 Ba, 4 Ni and 4 Sb, and corners with 12 Ba. Through its 6 O, Ni shares faces with 8 Ba, and corners with 6 Sb. Through its 6 O, Sb shares faces with 8 Ba, and corners with 6 Ni.", "Occupations of the d shells' natural orbitals, out of 1 for each spin, with U = 2.4 eV on Ni: Ni, majority 1.00 × 3, 0.93 × 2 and minority 1.00 × 3, 0.16 × 2.", "The electrons with a U may settle in several states, and this is the lowest that a search found in this cell.", "The crystal comes out as a metal with its U, which suits insulators: a U favours moments, and an order of charges or orbitals that would open a gap can be missed."]}, "run_times": {"relaxation_and_ground_state": ["The learned potential PET-OMat, first guess at the structure, which DFT may not use (10 atoms): 8 s on 4 vCPUs (AMD EPYC).", "r²SCAN+U single point, 15 runs: from 6 s (10 atoms, 5×5×5 k-mesh, light settings) to 19 s (10 atoms, 9×9×9 k-mesh, spin-polarised) on 4 vCPUs (AMD EPYC), summing to 2.6 min.", "r²SCAN+U single point, 3 runs (spin-polarised): from 15 s (40 atoms, 64 k-points, light settings) to 35 s (40 atoms, 196 k-points) on 16 vCPUs (AMD EPYC), summing to 68 s.", "r²SCAN+U search for the lowest filling of the orbitals, 2 runs (10 atoms, 16 k-points, spin-polarised, light settings): 3 to 13 s each on 4 vCPUs (AMD EPYC).", "r²SCAN+U relaxation, 5 runs (spin-polarised): from 12 s (10 atoms, 7×7×7 k-mesh, 6 steps) to 42 s (40 atoms, 100 k-points, 5 steps) on 16 vCPUs (AMD EPYC), summing to 1.8 min.", "r²SCAN+U single point with band energies (10 atoms, 9×9×9 k-mesh, bands at 72 k-points, spin-polarised): 13 s on 16 vCPUs (AMD EPYC).", "r²SCAN+U single point with band energies (10 atoms, 9×9×9 k-mesh, bands at 5 k-points, spin-polarised): 11 s on 4 vCPUs (AMD EPYC).", "r²SCAN+U single point with density of states (10 atoms, 5×5×5 k-mesh, 10×10×10 k-mesh for the density of states, spin-polarised): 14 s on 4 vCPUs (AMD EPYC).", "r²SCAN+U+SOC single point with density of states (10 atoms, 5×5×5 k-mesh, 10×10×10 k-mesh for the density of states): 25 s on 16 vCPUs (AMD EPYC).", "Together these used 71 vCPU-minutes."]}}